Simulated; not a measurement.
{"formula": "C4H8AgFN8", "space_group": "P-1", "property": "effective masses", "method": {"name": "r²SCAN+rVV10 without spin–orbit coupling or phonons, as the bare bands' conductivity masses, averaged over each edge's carriers at 300 K", "program": "The DFT code and BoltzTraP2 26.3.1"}, "notes": ["A carrier's mass is the harmonic mean over directions.", "The distance to the next band is the least at one k-point, among the states within 0.1 eV of the edge.", "Coordinates of k are in the reciprocal axes of the conventional cell.", "The remaining notes are on the crystal's structure and ground state.", "r²SCAN+rVV10 puts Cu's and Ag's filled d levels too high, so such a compound's gap is typically 0.6 to 1.1 eV too narrow, and can close."], "caution": "Some of these results are doubtful; see the notes after them.", "structure": {"cell": {"a": 6.048, "b": 7.525, "c": 9.582, "alpha": 94.02, "beta": 95.78, "gamma": 98.25}, "sites": [["Ag", "2i", 0.1398, 0.3678, 0.4196], ["C", "2i", 0.1464, 0.8728, 0.3217], ["C", "2i", 0.2977, 0.5191, 0.7519], ["C", "2i", 0.3712, 0.3643, 0.1158], ["C", "2i", 0.395, 0.7827, 0.4872], ["N", "2i", 0.0314, 0.0443, 0.7024], ["N", "2i", 0.1216, 0.5245, 0.6898], ["N", "2i", 0.1612, 0.3916, 0.0753], ["N", "2i", 0.2059, 0.8396, 0.4565], ["N", "2i", 0.2574, 0.8242, 0.2158], ["N", "2i", 0.431, 0.2057, 0.0829], ["N", "2i", 0.4359, 0.2659, 0.4744], ["N", "2i", 0.4891, 0.4958, 0.8119], ["H", "2i", 0.0392, 0.2796, 0.0578], ["H", "2i", 0.0766, 0.0012, 0.7994], ["H", "2i", 0.1012, -0.004, 0.6183], ["H", "2i", 0.1119, 0.4995, 0.1251], ["H", "2i", 0.2143, 0.8566, 0.1154], ["H", "2i", 0.3174, 0.1059, 0.0264], ["H", "2i", 0.3791, 0.7452, 0.2307], ["H", "2i", 0.4049, 0.8157, 0.9047], ["F", "2i", 0.1658, 0.9015, 0.9437]], "relaxed_in": "r²SCAN+rVV10", "starting_structure": "a measured one from the Crystallography Open Database"}, "values": {"electron_mass_mₑ": 1.8, "electron_masses_by_direction_mₑ": {"at 3° from [101]": 0.8, "at 19° from the normal to the ac plane": 2.6, "at 24° from [1−1−1]": 13}, "electron_density_of_states_mass_mₑ": 3.0, "effective_density_of_conduction_states_at_300_K_per_cm3": 1.3e+20, "conduction_bottom_at": "zone-boundary point k = (−0.5, 0.5, 0.5)", "distance_to_the_next_conduction_band_eV": 0.31, "hole_mass_mₑ": 4.1, "hole_masses_by_direction_mₑ": {"at 5° from the normal to the bc plane": 2.0, "at 23° from b": 8.3, "at 13° from [011]": 9.7}, "hole_density_of_states_mass_mₑ": 3.8, "effective_density_of_valence_states_at_300_K_per_cm3": 1.9e+20, "valence_top_at": "zone-boundary point k = (0, 0.5, 0)", "distance_to_the_next_valence_band_eV": 0.27}, "ground_state": {"method": "r²SCAN+rVV10", "program": "dft", "energy_above_hull_meV_per_atom": 123, "magnetic_order": "none"}, "notes_on_the_results": {"on_the_method": {"known_error": "We have no test on crystals of molecules or on bands as narrow as its holes', whose masses depend strongly on the functional, and whose real carriers often hop as small polarons."}}, "run_times": {"this_property": ["r²SCAN+rVV10 single point with band energies, 5 runs (44 atoms, 24 k-points): from 14 s (bands at 71 k-points) to 42 s (bands at 320 k-points) on 16 vCPUs, summing to 2.2 min.", "BoltzTraP2, band interpolation and Boltzmann transport (44 atoms, 6 bands, 595 irreducible k-points): 8 s on 4 vCPUs (AMD EPYC).", "Together these used 36 vCPU-minutes."]}}